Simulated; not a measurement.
{"formula": "IrAs2", "space_group": "P2_1/c", "property": "relaxed structure and ground state", "method": {"name": "LDA", "program": "dft", "in_general": "The crystal is relaxed with density functional theory in a plane-wave PAW code, using LDA, the local density approximation, with spin. DFT starts from a learned potential's guess (PET-MAD or PET-OMat) where that lies near the starting structure, and from the starting structure too where the guess goes far. A few collinear magnetic orders are tried wherever a moment survives, and the relaxation keeps the starting symmetry unless such an order lowers it. All this is at 0 K, for perfectly ordered crystals, without zero-point energy, spin–orbit coupling, a Hubbard U or long-range dispersion forces.", "caveats": ["Its PAW files were made for PBE, and in tests two programs' LDA formation energies typically differed by 0.01 eV per atom, and by 0.02 in oxides."]}, "values": {"volume_Å3_per_atom": 17.11, "density_g_per_cm3": 11.07, "formation_energy_eV_per_atom": -0.507, "band_gap_eV": 0.87, "least_direct_gap_eV": 1.01, "magnetic_order": "none"}, "structure": {"cell": {"a": 6.024, "b": 6.041, "c": 6.135, "beta": 113.14}, "sites": [["Ir", "4e", 0.2274, -0.0002, 0.2069], ["As", "4e", 0.1617, 0.1298, 0.8142], ["As", "4e", 0.3457, 0.6272, 0.1243]], "relaxed_in": "LDA", "starting_structure": "a measured one from the Crystallography Open Database", "before_relaxation": {"space_group": "P2_1/c", "cell": {"a": 6.055, "b": 6.072, "c": 6.159, "beta": 113.2}, "sites": [["Ir", "4e", 0.218, 0, 0.207], ["As", "4e", 0.162, 0.134, 0.818], ["As", "4e", 0.349, 0.625, 0.13]]}}, "measured": ["Measured at an unlisted temperature: a = 6.055 Å, b = 6.072 Å, c = 6.159 Å and β = 113.20° (Acta Chemica Scandinavica, 1971; COD 9009907). The relaxed volume is 1.4% smaller. In the measured cell, the relaxed fractional coordinates put every atom within 0.06 Å of its measured place."], "notes_on_the_results": {"notes": ["Relaxed IrAs₂: space group P2_1/c, 12 atoms in the primitive cell, 17.11 Å³ per atom, 11.07 g/cm³", "Neighbours: Ir has 6 As at 2.41 to 2.49 Å and 1 Ir at 2.91 Å [IrAs₆ octahedron, angles 81 to 106°]. As1 has 3 Ir (2 at 2.41 and 1 at 2.43 Å) and 1 As at 2.45 Å. As2 has 1 As at 2.45 Å and 3 Ir (1 at 2.47 and 2 at 2.49 Å).", "Formation energy: −0.507 eV per atom, from fcc Ir (space group Fm-3m) and grey As (space group R-3m).", "Magnetism: no moments survive from a start with parallel spins.", "Band gap (LDA): 0.87 eV, indirect, from the zone-boundary point k = (0.5, 0, 0) to Γ. The least direct gap is 1.01 eV, at a point near k = (0.41, 0.48, −0.55). Here k is in the reciprocal axes of the conventional cell."]}, "run_times": {"this_calculation": ["LDA single point, 2 runs (12 atoms): 24 s (48 k-points, spin-polarised) and 25 s (180 k-points) on 4 vCPUs (Intel Xeon).", "LDA relaxation (12 atoms, 96 k-points, 8 steps): 26 s on 4 vCPUs (Intel Xeon).", "LDA single point with band energies (12 atoms, 5×5×5 k-mesh, bands at 193 k-points): 11 s on 16 vCPUs (Intel Xeon).", "LDA single point with band energies, 5 runs (12 atoms, 5×5×5 k-mesh): from 16 s (bands at 10 k-points) to 30 s (bands at 15 k-points) on 4 vCPUs (Intel Xeon), summing to 1.8 min.", "Together these used 15 vCPU-minutes."]}}